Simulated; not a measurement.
{"formula": "AgFeSe2", "space_group": "I-42d", "property": "a U for most anions' p and metals' d shells, and the gap", "method": {"name": "ACBN0, starting from the crystal as relaxed in r²SCAN", "program": "Octopus 16.4; Quantum ESPRESSO 7.5", "run_in": "PBEsol+U by ACBN0", "as_run": ["Octopus calculated a U, less its J, for each shell below, from its own orbitals and occupations by ACBN0, self-consistently in PBEsol, starting from the ground state's magnetic order, without spin–orbit coupling and with no atom moved."], "by_quantity": ["band gap: PBEsol with ACBN0's U's"], "in_general": "ACBN0 gives most anions' p shells and most metals' filled or filling d shells a U, from their Hartree–Fock energy, self-consistently in PBEsol without spin–orbit coupling. Its orbitals aren't orthogonalised, which can change gaps by 1 eV. A magnet starts from its ground state's order, and its orbitals' states aren't searched. On 67 crystals, four magnetic, our tests missed measured gaps by 0.5 eV on average, and by up to 2.4. Octopus calculates the U's and the bands, and Quantum ESPRESSO checks the gap with the same U's. Our own scripts read the gaps from them."}, "notes": ["Octopus calculated a U, less its J, for each shell below, from its own orbitals and occupations by ACBN0, self-consistently in PBEsol, starting from the ground state's magnetic order, without spin–orbit coupling and with no atom moved.", "Hubbard U: Ag 4d 3.44, Fe 3d 1.38 and Se 4p 1.41 eV. No other shell gets one. A state counts towards a U by its share on that shell, so the U is smaller, often by half, where the shell's band mixes with another.", "The band edges were sought on the k-mesh, and at the ground state's own edges and nearest valleys."], "structure": {"cell": {"a": 5.924, "c": 10.952}, "sites": [["Ag", "4a", 0, 0, 0], ["Fe", "4b", 0, 0, 0.5], ["Se", "8d", 0.2891, 0.25, 0.125]], "relaxed_in": "r²SCAN", "starting_structure": "a calculated one from the Alexandria database"}, "values": {"band_gap_by_ACBN0_in_eV": 0.57, "mean_U_of_the_most_electronegative_anion's_p_shell_by_ACBN0_in_eV": 1.4}, "notes_on_the_results": {"notes": ["Band gap: those U's give 0.57 eV (Quantum ESPRESSO, which checks it, gives 0.57 eV). In plain PBEsol, on the same structure, the gap is 0.09 eV.", "Moments in those shells, with the ground state's in atomic spheres after them: Fe 3d 3.22 (3.45) μB."]}, "run_times": {"this_calculation": ["Octopus, PBEsol ACBN0 self-consistent DFT+U ground state with a second run without U (8 atoms, 32 k-points, 42×36×42 real-space grid, spin-polarised): 77 min on 32 vCPUs (Intel Xeon)."]}}